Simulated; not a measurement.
{"formula": "Sr2Pt3AgAs4", "space_group": "P-4m2", "property": "optical response and colour of a metal", "method": {"name": "r²SCAN", "program": "dft", "known_error": "In our tests on 21 metals, its reflectance near 633 nm missed the measured one by 4 percentage points in the median, but by 19 to 28 in copper, TiN and AuAl₂, and in an earlier test by 38 in VN."}, "notes": ["The spectrum is that of independent particles, without local fields or spin–orbit coupling. The free electrons' damping isn't calculated, but taken as 0.1 eV. The transitions between bands are smeared by 0.1 eV, and their lifetimes, which would smooth peaks and dips, are left out.", "A reflectance is a flat surface's at normal incidence, and the colour is that of its mirror reflection in daylight. They and ε are means over polarisations. The film is free-standing and has that mean ε, and the sunlight is AM1.5G. The sphere is far smaller than the wavelength, and a value for a range is a mean over photon energy.", "The lowest plasmon is taken as the first energy at which ε₁ rises through zero with an ε₂ under 2, or under 5 if that zero is sharp. The strongest peak of energy loss can lie far higher. Over 8 eV ε₁ often grazes zero, so the plasmon can be many eV wide, and another zero could have counted. Its energy hasn't been tested against measurement."], "structure": {"cell": {"a": 4.477, "c": 10.197}, "sites": [["Sr", "2g", 0, 0.5, 0.2518], ["Pt", "1a", 0, 0, 0], ["Pt", "2g", 0, 0.5, 0.6146], ["Ag", "1b", 0.5, 0.5, 0], ["As", "1c", 0.5, 0.5, 0.5], ["As", "1d", 0, 0, 0.5], ["As", "2g", 0, 0.5, 0.8589]], "relaxed_in": "r²SCAN", "starting_structure": "a calculated one from the Alexandria database"}, "values": {"unscreened_plasma_energy_of_free_electrons_eV": 4.0, "least_unscreened_plasma_energy_over_polarisations_eV": 2.98, "polarisation_of_plasmon_and_onset": "across c", "lowest_plasmon_eV": 14.89, "interband_onset_eV": null, "reflectance_percent": {"450 nm": 32, "550 nm": 41, "633 nm": 57, "650 nm": 59}, "permittivity_at_633_nm": {"ε1": -5.3, "ε2": 8.8}, "interband_ε2": {"0.5 eV": 40, "0.75 eV": 29, "1 eV": 31, "1.25 eV": 34, "1.5 eV": 22, "2 eV": 8.2, "3 eV": 7.5, "5 eV": 7.3}, "plasmonic_quality_−ε1/ε2_at_633_nm": 0.61, "colour_CIELAB": {"L*": 72, "a*": 8, "b*": 13, "C*": 15}, "sunlight_absorbed_by_an_opaque_piece_percent": 44, "daylight_through_a_10_nm_film_percent": 47, "width_of_hyperbolic_range_eV": 0.0, "absorption_of_a_small_sphere_in_water_um2_per_um3": {"400 to 700 nm": 26, "700 to 1350 nm": 5.6}, "mean_interband_ε2_from_800_to_2500_nm": 31}, "ground_state": {"method": "r²SCAN", "program": "dft", "energy_above_hull_meV_per_atom": 89, "magnetic_order": "none"}, "notes_on_the_results": {"notes": ["The free electrons' plasma energy is 4.00 eV (4.4 across c and 3.0 along c). The plasmon is given for light polarised across c, where the crystal conducts best. That polarisation's ε₁ first rises through zero at 2.47 eV, but with an ε₂ of 8.3 that is too damped to count as a plasmon. The lowest zero that is sharp, or has little loss, is the plasmon at 14.89 eV.", "For light polarised across c, the ε₂ of the transitions between bands is already over 1 at 0.3 eV, the lowest energy that is looked at, so no onset is given. A clear window, in which it stays under 1 just above the plasmon, is looked for only where the plasmon lies under 5 eV.", "At 633 nm, depending on the polarisation, it reflects 54% across c and 61% along c, a contrast of 7 points.", "Between 0.5 and 5 eV, a small sphere of it in water absorbs with its most prominent peak at 2.17 eV, where its cross-section for each volume is 30 μm² per μm³ and ε is −2.8 + 6.3i for the polarisation that absorbs most. By 5 eV that cross-section has risen further, to 45. The sphere's plasmon needs ε₁ near −3.5 and a small ε₂.", "From 6.80 eV to 8 eV, the highest that is looked at, ε₁ is negative for one polarisation and positive for another, and that is the widest of several such stretches. But to count as hyperbolic it has to be larger in size than ε₂ in both, and no such range is 0.05 eV wide. Within that stretch it comes nearest at 7.12 eV, where ε is −1.6 + 6.2i across c and 0.55 + 5.3i along c."]}, "run_times": {"this_property": ["r²SCAN single point with independent-particle optics (10 atoms, 294 k-points, 147-point k-mesh for the optics, 162 bands, k·p interpolation between the k-points): 1.9 min on 4 vCPUs (AMD EPYC)."]}}